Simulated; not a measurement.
{"formula": "Ti2FeCoSb2", "space_group": "P-4m2", "property": "Bader charges", "method": {"name": "r²SCAN, with Bader's analysis of the density", "program": "our DFT code", "known_error": "In our tests on over 100 crystals, our DFT code's and VASP's mean charges of an element differed by 0.01 e in the median, and by about 0.3 e at most, in perchlorates, where our DFT code's match a calculation with all the electrons."}, "notes": ["A Bader charge is not an oxidation state: in a salt it's usually smaller, and in an alloy it also counts how the atoms share the space.", "Our own script averages the atoms' charges, and gives any maximum of the density on a bond between two like atoms of a non-metal or metalloid to those atoms.", "Electrons between the atoms, as in an electride, count as an atom's unless the density has a maximum there.", "The values leave out spin–orbit coupling.", "The remaining notes are on the crystal's structure and ground state.", "r²SCAN puts the magnetic metals Cr, Fe and Co too low in energy beside many of their compounds, so one that has been made can seem unstable, most of all where that element is among its competing phases.", "r²SCAN can give a metal moments that are too large, or that the real one lacks, and can choose the wrong order."], "values": {"mean_charges_e": {"Ti": 1.32, "Fe": -0.63, "Co": -0.91, "Sb": -0.55}, "mean_basin_volumes_Å3": {"Ti": 11.2, "Fe": 15.3, "Co": 15.7, "Sb": 25.1}}, "structure": {"cell": {"a": 4.178, "c": 5.93}, "sites": [["Ti", "2g", 0, 0.5, 0.2562], ["Fe", "1a", 0, 0, 0], ["Co", "1c", 0.5, 0.5, 0.5], ["Sb", "2g", 0, 0.5, 0.7517]], "relaxed_in": "r²SCAN", "starting_structure": "a calculated one from the Open Quantum Materials Database"}, "ground_state": {"method": "r²SCAN", "program": "our DFT code", "energy_above_hull_meV_per_atom": 28, "magnetic_order": "antiferromagnetic"}, "run_times": {"this_property": ["Our DFT code, r²SCAN single point with Bader charges (12 atoms, 432 k-points, spin-polarised): 43 s on 16 vCPUs (AMD EPYC)."]}}